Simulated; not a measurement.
{"material": "Ba on In₂AsP(110)", "family": "semiconductors under one contact", "design": {"semiconductor": "In2AsP", "face": "(110)", "contact": "Ba"}, "name": "Ba on In₂AsP(110)", "semiconductor": "In2AsP", "semiconductor_face": "(110)", "contact": "Ba", "contact_structure": "bcc", "contact_space_group": "Im-3m", "spin": "none, so any magnetic order is left out", "terminating_element": null, "segregated_element": null, "method": "Periodic cells of alternating semiconductor and contact, each with two interfaces and its own orientation of the contact, which takes the strain. The learned potential PET-MAD chose each cell's endings and arrangement. Our DFT code then relaxed all but the semiconductor's middle in r²SCAN (PAW, 480 eV). A barrier joins r²SCAN's Fermi level to the bulk's HSE06 band edges through the electrostatic potential in that middle, with spin–orbit coupling in the valence edge. It and the interface energy are means of the cell's two interfaces. The interface energy is against the bulk semiconductor and the strained contact, whose strain energy is the learned potential's, at the chemical potentials given, which are in the middle of any range that is left free, and against the pure element for any added atoms. That with no reservoir has each cell at the potentials that favour it least, of those that the two crystals allow with the difference between the two mixed elements held as given. A relaxation has settled once its forces are under 0.12 eV/Å and the next step promises under 0.03 eV, or once they are under 0.35 eV/Å and two steps have gained under 0.03 eV.", "check_against_measurements": {"summary": "The calculated electron barriers were compared with 84 published values, for cleanly laid metals and a few silicides on 16 semiconductors, and their difference between two semiconductors under one contact was 0.42 eV off (root mean square), or 0.38 eV without two partly finished cases. Diamond, SiC, GaN and ZnO were then set aside, as their barriers had been 0.6 to 1.2 eV off in separate checks of changing the contact, and on the other eleven it was 0.30 eV off, against 0.58 eV for predicting none, with barriers that were 0.16 eV too low on average, and nearly 0.4 eV on ZnS, ZnTe and CdTe. The difference between two contacts on one III–V crystal was worse than predicting none, and so was that between two nitrides or other such compounds on Si or Ge. On Ge, counting a later comparison, six of the seven contacts that were calculated under 0.35 eV measure 0.49 to 0.60. The ordered alloys, InAs, GaSb, AlSb, AlP, BP, BAs, BeTe, CdSe, the polar faces of CdS, compound contacts on any of these but Si and Ge, hole barriers, interface energies and the effect of changing the face are unchecked.", "properties": {"electron barrier": {"bar": "missed, with an error in a change of 0.42 eV, against a bar of 0.40 and 1.50 for predicting no change, once two partly finished cases are counted", "least_change_taken_as_resolved": "0.45 eV"}}, "failed": {"a barrier's change between two contacts on one III–V crystal": "an error in a change of 0.22 eV, against a bar of 0.40 and 0.17 for predicting no change", "a barrier's change between two nitrides or other such compounds on Si or Ge": "an error in a change of 0.36 eV, against a bar of 0.40 and 0.26 for predicting no change"}}, "notes": ["arsenic's chemical potential is against its layers as r²SCAN relaxed them, which lie much further apart than in grey arsenic", "every interface is clean and at 0 K; the search lets the outer 3 to 4 Å of each crystal mix, which for a reactive metal can take up most or all of the contact, as that may be only 11 Å thick", "the search is short and can miss the lowest arrangement, and the barriers have no image lowering or band bending", "the k-mesh is shifted to leave out the zone's centre, so states at a band's very edge aren't sampled; a negative barrier means that the Fermi level lies in the band, and its size is rough", "VASP supplied the band edges' small steps from the k-mesh to the true extrema, and the spin–orbit shift", "the two mixed elements' chemical potentials differ as the energies of formation of InAs and InP do, or as nearly as the contact allows", "In₂AsP is an ordered crystal, which stands for the alloy with equal parts"], "caution": "Some of these results are doubtful; see the notes after them.", "electron_barrier_eV": -0.11, "hole_barrier_eV": 0.86, "hse06_band_gap_eV": 0.75, "interface_energy_J_per_m2": -2.3, "interface_energy_with_no_reservoir_J_per_m2": -2.17, "values_are": "means over the cells", "cells_without_a_result": 0, "barrier_standard_error_eV": 0.16, "barrier_standard_error_is": "from the difference between a cell's two interfaces", "chemical_potentials_against_the_elements_eV": {"In": -0.37, "As": -0.39, "P": -0.37, "Ba": 0.0}, "cells": [{"contact_face": "(110)", "contact_strains_percent": [-3.2, -3.3], "area_angstrom2": 102.0, "formula": "As25Ba30In45P26", "electron_barrier_eV": -0.06, "hole_barrier_eV": 0.81, "interface_energy_J_per_m2": -2.5, "k_mesh": [4, 2, 1], "largest_force_eV_per_angstrom": 0.144, "relaxation_settled": true, "thickest_mixed_layer_angstrom": 6.5, "contact_atoms": 30, "contact_atoms_over_3.6_angstrom_from_the_semiconductors": 4, "structure_from_the_learned_potential": {"lattice_angstrom": [[8.496, 0.0, 0.0], [0.0, 12.002, 0.0], [2.666, 4.012, 41.25]], "species": ["P", "P", "P", "As", "As", "In", "Ba", "Ba", "Ba", "Ba", "In", "Ba", "As", "P", "P", "In", "In", "As", "Ba", "As", "In", "In", "In", "P", "In", "In", "In", "P", "In", "P", "P", "As", "As", "As", "As", "In", "In", "In", "In", "In", "P", "In", "P", "In", "P", "In", "P", "As", "As", "As", "As", "In", "In", "In", "In", "In", "P", "In", "P", "In", "P", "In", "P", "As", "As", "As", "As", "In", "In", "In", "In", "In", "P", "In", "P", "In", "P", "In", "P", "In", "As", "In", "As", "In", "As", "As", "In", "In", "In", "P", "P", "In", "In", "P", "Ba", "Ba", "P", "In", "As", "Ba", "Ba", "Ba", "Ba", "In", "As", "As", "As", "P", "Ba", "Ba", "Ba", "Ba", "Ba", "Ba", "Ba", "Ba", "Ba", "Ba", "Ba", "Ba", "Ba", "Ba", "Ba", "Ba", "Ba", "Ba"], "cartesian_positions_angstrom": [[4.307, 3.57, -15.453], [-0.045, 3.514, -15.474], [6.379, 8.223, -15.306], [2.128, 7.969, -15.395], [2.128, 11.989, -14.23], [-0.172, 1.534, -13.71], [6.418, 4.736, -13.368], [2.122, 4.709, -13.43], [0.055, 8.803, -12.776], [4.22, 8.868, -12.808], [4.651, 1.368, -14.012], [2.118, 0.778, -10.897], [4.266, 3.159, -11.444], [2.132, 7.016, -11.213], [6.408, 7.054, -11.215], [0.027, 5.234, -10.45], [4.28, 5.762, -10.398], [0.015, 10.489, -9.752], [6.418, 0.871, -10.689], [4.261, 10.502, -9.773], [2.138, 8.86, -9.369], [6.384, 8.869, -9.364], [4.217, 3.187, -8.666], [2.218, 1.607, -7.593], [0.012, 5.838, -7.626], [4.237, 11.953, -7.443], [0.007, 12.068, -7.473], [6.268, 1.614, -7.574], [4.263, 6.075, -7.413], [2.094, 7.424, -7.304], [6.428, 7.426, -7.301], [0.0, 10.502, -5.309], [0.0, 4.501, -5.309], [4.248, 10.502, -5.309], [4.248, 4.501, -5.309], [6.372, 8.954, -5.309], [6.372, 2.953, -5.309], [2.124, 8.954, -5.309], [2.124, 2.953, -5.309], [0.0, 0.047, -3.186], [6.372, 7.501, -3.186], [0.0, 6.048, -3.186], [6.372, 1.5, -3.186], [4.248, 0.047, -3.186], [2.124, 7.501, -3.186], [4.248, 6.048, -3.186], [2.124, 1.5, -3.186], [0.0, 10.502, -1.062], [0.0, 4.501, -1.062], [4.248, 10.502, -1.062], [4.248, 4.501, -1.062], [6.372, 8.954, -1.062], [6.372, 2.953, -1.062], [2.124, 8.954, -1.062], [2.124, 2.953, -1.062], [0.0, 0.047, 1.062], [6.372, 7.501, 1.062], [0.0, 6.048, 1.062], [6.372, 1.5, 1.062], [4.248, 0.047, 1.062], [2.124, 7.501, 1.062], [4.248, 6.048, 1.062], [2.124, 1.5, 1.062], [0.0, 10.502, 3.186], [0.0, 4.501, 3.186], [4.248, 10.502, 3.186], [4.248, 4.501, 3.186], [6.372, 8.954, 3.186], [6.372, 2.953, 3.186], [2.124, 8.954, 3.186], [2.124, 2.953, 3.186], [0.0, 0.047, 5.309], [6.372, 7.501, 5.309], [0.0, 6.048, 5.309], [6.372, 1.5, 5.309], [4.248, 0.047, 5.309], [2.124, 7.501, 5.309], [4.248, 6.048, 5.309], [2.124, 1.5, 5.309], [6.128, 8.977, 7.356], [0.083, 4.514, 7.49], [2.203, 2.945, 7.447], [4.053, 10.567, 7.439], [6.482, 2.946, 7.402], [4.386, 4.602, 7.503], [8.341, 10.498, 7.574], [1.965, 8.883, 7.484], [4.948, 6.924, 8.993], [4.574, -0.017, 9.588], [2.283, 1.584, 9.715], [6.522, 1.671, 9.623], [0.102, 0.088, 9.897], [0.527, 5.324, 9.972], [2.253, 7.393, 9.601], [7.9, 8.846, 10.513], [4.45, 3.745, 10.529], [6.394, 6.126, 11.116], [1.182, 3.122, 11.743], [5.157, 10.381, 11.676], [2.445, 11.82, 12.675], [3.692, 7.544, 12.322], [6.669, 1.063, 12.831], [8.146, 5.636, 13.535], [9.129, 9.026, 14.326], [3.055, 8.216, 15.503], [7.849, 4.251, 16.75], [0.167, 11.707, 15.171], [4.386, 12.755, 15.212], [5.83, 9.959, 14.805], [2.571, 11.044, 17.113], [1.945, 2.629, 15.324], [9.294, 6.958, 17.34], [6.63, 1.288, 17.2], [5.094, 6.081, 16.73], [9.077, 0.523, 21.342], [4.797, 0.495, 21.414], [2.637, 3.96, 20.048], [3.057, 8.284, 20.584], [6.957, 4.442, 20.07], [7.096, 9.031, 20.114], [2.7, 2.357, 24.985], [6.878, 2.326, 24.979], [4.807, 6.02, 24.324], [2.574, 10.302, 24.48], [9.024, 6.296, 23.901], [7.014, 10.3, 24.444]]}, "structure_relaxed_in_r2scan": {"lattice_angstrom": [[8.496, 0.0, 0.0], [0.0, 12.002, 0.0], [2.624, 3.703, 41.583]], "species": ["P", "P", "P", "As", "As", "In", "Ba", "Ba", "Ba", "Ba", "In", "Ba", "As", "P", "P", "In", "In", "As", "Ba", "As", "In", "In", "In", "P", "In", "In", "In", "P", "In", "P", "P", "As", "As", "As", "As", "In", "In", "In", "In", "In", "P", "In", "P", "In", "P", "In", "P", "As", "As", "As", "As", "In", "In", "In", "In", "In", "P", "In", "P", "In", "P", "In", "P", "As", "As", "As", "As", "In", "In", "In", "In", "In", "P", "In", "P", "In", "P", "In", "P", "In", "As", "In", "As", "In", "As", "As", "In", "In", "In", "P", "P", "In", "In", "P", "Ba", "Ba", "P", "In", "As", "Ba", "Ba", "Ba", "Ba", "In", "As", "As", "As", "P", "Ba", "Ba", "Ba", "Ba", "Ba", "Ba", "Ba", "Ba", "Ba", "Ba", "Ba", "Ba", "Ba", "Ba", "Ba", "Ba", "Ba", "Ba"], "cartesian_positions_angstrom": [[4.35, 3.619, -15.551], [-0.029, 3.576, -15.542], [6.365, 8.285, -15.273], [2.112, 8.011, -15.318], [2.111, 12.081, -14.197], [-0.114, 1.698, -13.682], [6.428, 4.776, -13.395], [2.158, 4.811, -13.478], [0.044, 8.822, -12.732], [4.216, 8.891, -12.78], [4.624, 1.511, -13.968], [2.107, 0.86, -10.815], [4.255, 3.226, -11.46], [2.12, 7.045, -11.22], [6.41, 7.061, -11.232], [0.043, 5.236, -10.485], [4.274, 5.817, -10.348], [0.004, 10.511, -9.769], [6.442, 0.974, -10.63], [4.269, 10.533, -9.759], [2.132, 8.894, -9.384], [6.391, 8.882, -9.38], [4.206, 3.224, -8.555], [2.146, 1.563, -7.558], [0.011, 5.842, -7.664], [4.235, 11.998, -7.425], [-0.0, 12.05, -7.438], [6.33, 1.563, -7.527], [4.257, 6.136, -7.447], [2.066, 7.459, -7.306], [6.449, 7.451, -7.301], [0.0, 10.502, -5.309], [0.0, 4.501, -5.309], [4.248, 10.502, -5.309], [4.248, 4.501, -5.309], [6.372, 8.954, -5.309], [6.372, 2.953, -5.309], [2.124, 8.954, -5.309], [2.124, 2.953, -5.309], [0.0, 0.047, -3.186], [6.372, 7.501, -3.186], [0.0, 6.048, -3.186], [6.372, 1.5, -3.186], [4.248, 0.047, -3.186], [2.124, 7.501, -3.186], [4.248, 6.048, -3.186], [2.124, 1.5, -3.186], [0.0, 10.502, -1.062], [0.0, 4.501, -1.062], [4.248, 10.502, -1.062], [4.248, 4.501, -1.062], [6.372, 8.954, -1.062], [6.372, 2.953, -1.062], [2.124, 8.954, -1.062], [2.124, 2.953, -1.062], [0.0, 0.047, 1.062], [6.372, 7.501, 1.062], [0.0, 6.048, 1.062], [6.372, 1.5, 1.062], [4.248, 0.047, 1.062], [2.124, 7.501, 1.062], [4.248, 6.048, 1.062], [2.124, 1.5, 1.062], [0.0, 10.502, 3.186], [0.0, 4.501, 3.186], [4.248, 10.502, 3.186], [4.248, 4.501, 3.186], [6.372, 8.954, 3.186], [6.372, 2.953, 3.186], [2.124, 8.954, 3.186], [2.124, 2.953, 3.186], [0.0, 0.047, 5.309], [6.372, 7.501, 5.309], [0.0, 6.048, 5.309], [6.372, 1.5, 5.309], [4.248, 0.047, 5.309], [2.124, 7.501, 5.309], [4.248, 6.048, 5.309], [2.124, 1.5, 5.309], [6.17, 8.984, 7.358], [0.085, 4.529, 7.49], [2.206, 2.964, 7.446], [4.077, 10.563, 7.432], [6.482, 2.968, 7.388], [4.388, 4.625, 7.494], [8.383, 10.515, 7.566], [1.995, 8.878, 7.5], [4.966, 6.935, 8.992], [4.601, -0.033, 9.586], [2.312, 1.59, 9.675], [6.53, 1.668, 9.579], [0.131, 0.114, 9.896], [0.473, 5.344, 9.998], [2.258, 7.416, 9.622], [7.916, 8.889, 10.539], [4.48, 3.744, 10.505], [6.432, 6.144, 11.131], [1.222, 3.111, 11.741], [5.137, 10.376, 11.671], [2.446, 11.819, 12.621], [3.702, 7.563, 12.318], [6.695, 1.054, 12.773], [8.253, 5.644, 13.581], [9.214, 9.074, 14.173], [3.016, 8.222, 15.542], [7.951, 4.361, 16.992], [0.188, 11.681, 15.139], [4.418, 12.809, 15.169], [5.811, 9.977, 14.818], [2.592, 11.097, 17.112], [1.946, 2.618, 15.254], [8.976, 7.382, 17.277], [6.682, 1.3, 17.186], [4.942, 5.933, 16.556], [8.929, 0.621, 21.486], [4.646, 0.58, 21.367], [1.757, 3.98, 19.462], [3.242, 8.191, 20.481], [6.359, 4.546, 20.136], [7.329, 8.79, 20.674], [2.667, 2.056, 25.425], [6.822, 2.053, 25.293], [4.781, 5.738, 24.693], [2.516, 10.101, 24.711], [9.018, 6.147, 24.002], [6.95, 10.123, 24.752]]}}, {"contact_face": "(110)", "contact_strains_percent": [2.7, 2.6], "area_angstrom2": 76.5, "formula": "As22Ba21In38P18", "electron_barrier_eV": -0.16, "hole_barrier_eV": 0.91, "interface_energy_J_per_m2": -2.1, "rough_electron_barriers_at_the_semiconductors_upper_and_lower_faces_from_the_field_in_its_middle_eV": [-0.47, 0.16], "k_mesh": [4, 4, 1], "largest_force_eV_per_angstrom": 0.065, "relaxation_settled": true, "thickest_mixed_layer_angstrom": 6.7, "contact_atoms": 21, "contact_atoms_over_3.6_angstrom_from_the_semiconductors": 3, "structure_from_the_learned_potential": {"lattice_angstrom": [[4.248, 6.001, 0.0], [-8.496, 6.001, 0.0], [3.496, -0.767, 43.063]], "species": ["As", "As", "As", "As", "Ba", "Ba", "Ba", "Ba", "As", "In", "In", "In", "In", "In", "P", "P", "In", "P", "As", "As", "In", "In", "As", "In", "In", "P", "In", "P", "In", "P", "As", "As", "As", "In", "In", "In", "In", "P", "In", "P", "In", "P", "As", "As", "As", "In", "In", "In", "In", "P", "In", "P", "In", "P", "As", "As", "As", "In", "In", "In", "In", "P", "In", "P", "In", "P", "As", "In", "In", "In", "As", "As", "In", "In", "Ba", "P", "P", "Ba", "In", "Ba", "Ba", "Ba", "In", "As", "In", "As", "P", "Ba", "Ba", "Ba", "Ba", "Ba", "Ba", "Ba", "Ba", "Ba", "Ba", "Ba", "Ba"], "cartesian_positions_angstrom": [[-2.196, 9.064, -17.82], [-6.451, 7.566, -17.794], [-2.217, 4.591, -17.779], [2.083, 6.071, -17.729], [0.523, 3.94, -16.015], [0.468, 8.412, -16.003], [-3.778, 6.959, -15.943], [-3.599, 11.429, -15.818], [-4.55, 4.617, -13.787], [-5.495, 9.611, -13.523], [-1.874, 3.744, -13.254], [-2.528, 9.239, -13.242], [0.004, 5.93, -11.85], [-8.418, 6.0, -11.914], [-6.322, 7.689, -11.787], [-2.12, 1.506, -11.826], [-4.337, 6.091, -11.568], [-2.111, 7.412, -11.535], [0.0, 4.494, -9.62], [-4.222, 10.587, -9.616], [-2.123, 2.887, -9.591], [-6.34, 8.989, -9.565], [-4.249, 4.462, -9.52], [-2.151, 8.963, -9.454], [0.001, 6.034, -7.456], [-6.356, 7.523, -7.447], [0.018, 0.06, -7.436], [2.127, 7.488, -7.439], [-4.255, 6.044, -7.421], [-2.127, 7.473, -7.39], [-4.248, 4.501, -5.309], [-4.248, 10.502, -5.309], [0.0, 4.501, -5.309], [-2.124, 8.954, -5.309], [-6.372, 8.954, -5.309], [-2.124, 2.953, -5.309], [-4.248, 6.048, -3.186], [-2.124, 7.501, -3.186], [0.0, 0.047, -3.186], [-6.372, 7.501, -3.186], [0.0, 6.048, -3.186], [-2.124, 1.5, -3.186], [-4.248, 4.501, -1.062], [-4.248, 10.502, -1.062], [0.0, 4.501, -1.062], [-2.124, 8.954, -1.062], [-6.372, 8.954, -1.062], [-2.124, 2.953, -1.062], [-4.248, 6.048, 1.062], [-2.124, 7.501, 1.062], [0.0, 0.047, 1.062], [-6.372, 7.501, 1.062], [0.0, 6.048, 1.062], [-2.124, 1.5, 1.062], [-4.248, 4.501, 3.186], [-4.248, 10.502, 3.186], [0.0, 4.501, 3.186], [-2.124, 8.954, 3.186], [-6.372, 8.954, 3.186], [-2.124, 2.953, 3.186], [-4.248, 6.048, 5.309], [-2.124, 7.501, 5.309], [0.0, 0.047, 5.309], [-6.372, 7.501, 5.309], [0.0, 6.048, 5.309], [-2.124, 1.5, 5.309], [-4.091, 10.185, 7.352], [-2.214, 3.168, 7.465], [-1.781, 8.682, 7.459], [-6.542, 8.858, 7.449], [-4.314, 4.819, 7.585], [0.009, 4.735, 7.645], [-0.889, 6.809, 9.478], [-6.52, 5.164, 9.301], [2.756, 5.892, 9.437], [-7.103, 7.661, 9.676], [-2.934, 2.436, 9.989], [-3.979, 8.168, 10.232], [-3.925, 4.731, 10.667], [-0.39, 3.751, 11.284], [0.002, 7.788, 12.925], [-6.86, 6.039, 12.545], [2.851, 4.231, 13.04], [-3.206, 8.699, 13.399], [-3.262, 5.8, 13.461], [0.851, 2.766, 14.257], [-3.583, 1.614, 16.108], [-0.996, 4.835, 15.949], [-5.584, 3.823, 16.019], [-5.069, 8.016, 15.945], [-0.819, 0.504, 15.897], [-3.399, 6.332, 19.812], [-7.584, 4.8, 19.808], [1.027, 3.197, 19.769], [-3.334, 1.801, 19.187], [-5.668, 7.473, 23.644], [-1.419, -0.023, 23.589], [-1.419, 4.48, 23.622], [-5.632, 2.998, 23.62]]}, "structure_relaxed_in_r2scan": {"lattice_angstrom": [[4.248, 6.001, 0.0], [-8.496, 6.001, 0.0], [3.495, -0.758, 43.121]], "species": ["As", "As", "As", "As", "Ba", "Ba", "Ba", "Ba", "As", "In", "In", "In", "In", "In", "P", "P", "In", "P", "As", "As", "In", "In", "As", "In", "In", "P", "In", "P", "In", "P", "As", "As", "As", "In", "In", "In", "In", "P", "In", "P", "In", "P", "As", "As", "As", "In", "In", "In", "In", "P", "In", "P", "In", "P", "As", "As", "As", "In", "In", "In", "In", "P", "In", "P", "In", "P", "As", "In", "In", "In", "As", "As", "In", "In", "Ba", "P", "P", "Ba", "In", "Ba", "Ba", "Ba", "In", "As", "In", "As", "P", "Ba", "Ba", "Ba", "Ba", "Ba", "Ba", "Ba", "Ba", "Ba", "Ba", "Ba", "Ba"], "cartesian_positions_angstrom": [[-2.186, 9.07, -17.87], [-6.452, 7.551, -17.854], [-2.21, 4.583, -17.86], [2.081, 6.069, -17.72], [0.525, 3.919, -16.032], [0.468, 8.448, -16.048], [-3.777, 6.956, -16.014], [-3.608, 11.408, -15.858], [-4.481, 4.61, -13.789], [-5.46, 9.538, -13.526], [-1.885, 3.753, -13.188], [-2.517, 9.273, -13.262], [-0.031, 5.942, -11.846], [-8.424, 5.946, -11.94], [-6.354, 7.671, -11.767], [-2.114, 1.487, -11.821], [-4.341, 6.113, -11.597], [-2.128, 7.444, -11.514], [-0.006, 4.486, -9.594], [-4.234, 10.592, -9.59], [-2.125, 2.883, -9.598], [-6.342, 8.981, -9.558], [-4.248, 4.469, -9.537], [-2.157, 8.976, -9.451], [-0.004, 6.032, -7.468], [-6.361, 7.516, -7.43], [0.009, 0.057, -7.442], [2.12, 7.493, -7.428], [-4.256, 6.036, -7.44], [-2.132, 7.478, -7.382], [-4.248, 4.501, -5.309], [-4.248, 10.502, -5.309], [0.0, 4.501, -5.309], [-2.124, 8.954, -5.309], [-6.372, 8.954, -5.309], [-2.124, 2.953, -5.309], [-4.248, 6.048, -3.186], [-2.124, 7.501, -3.186], [0.0, 0.047, -3.186], [-6.372, 7.501, -3.186], [0.0, 6.048, -3.186], [-2.124, 1.5, -3.186], [-4.248, 4.501, -1.062], [-4.248, 10.502, -1.062], [0.0, 4.501, -1.062], [-2.124, 8.954, -1.062], [-6.372, 8.954, -1.062], [-2.124, 2.953, -1.062], [-4.248, 6.048, 1.062], [-2.124, 7.501, 1.062], [0.0, 0.047, 1.062], [-6.372, 7.501, 1.062], [0.0, 6.048, 1.062], [-2.124, 1.5, 1.062], [-4.248, 4.501, 3.186], [-4.248, 10.502, 3.186], [0.0, 4.501, 3.186], [-2.124, 8.954, 3.186], [-6.372, 8.954, 3.186], [-2.124, 2.953, 3.186], [-4.248, 6.048, 5.309], [-2.124, 7.501, 5.309], [0.0, 0.047, 5.309], [-6.372, 7.501, 5.309], [0.0, 6.048, 5.309], [-2.124, 1.5, 5.309], [-4.102, 10.191, 7.341], [-2.207, 3.186, 7.473], [-1.8, 8.694, 7.459], [-6.531, 8.865, 7.452], [-4.322, 4.792, 7.544], [0.009, 4.745, 7.638], [-0.897, 6.801, 9.474], [-6.491, 5.15, 9.331], [2.775, 5.892, 9.454], [-7.088, 7.649, 9.651], [-2.953, 2.44, 9.984], [-4.0, 8.201, 10.278], [-3.814, 4.804, 10.647], [-0.359, 3.724, 11.281], [-0.005, 7.77, 12.947], [-6.845, 6.016, 12.579], [2.874, 4.306, 13.09], [-3.232, 8.63, 13.426], [-3.241, 5.803, 13.526], [0.823, 2.788, 14.208], [-3.634, 1.527, 16.142], [-1.011, 4.796, 15.973], [-5.613, 3.778, 16.067], [-5.128, 8.078, 15.986], [-0.782, 0.547, 15.975], [-3.442, 6.429, 19.84], [-7.551, 4.85, 19.84], [1.139, 3.19, 19.795], [-3.326, 1.823, 19.181], [-5.662, 7.478, 23.702], [-1.376, 0.004, 23.648], [-1.405, 4.507, 23.631], [-5.636, 3.035, 23.681]]}}], "notes_on_the_results": {"notes": ["in cell 1 the two interfaces together are rich in the semiconductor's anions, as the search could choose among a face's endings and add atoms; a real contact with fewer to draw on could have another barrier", "at electron barriers under 0.10 eV the Fermi level is inside r²SCAN's own conduction band, whose electrons may hold the barrier up", "in all of its cells the two crystals have mixed, so the interface isn't abrupt: the barrier there is that of the mixed layer found, and not of the contact's own crystal and face, and the interface energy includes the heat of that reaction, as far as this thin cell and short search let it go", "the search could add or remove atoms at the chemical potentials given, as if from a reservoir, and the interface energy includes what that gained; had the two crystals been their only source, with pure elements left over or the alloy's proportions shifted, the same cells would give −2.17 J/m², or less if those elements reacted in turn", "in cell 1 the thin contact has sheared, changed its structure or lost its order, as most atoms in its middle have left its crystal's sites, and the interface energy includes what that gained"]}, "run_times": ["structure search with the learned potential PET-MAD, 2 runs (99 to 126 atoms): 293 to 677 s each on 16 vCPUs (AMD EPYC, Intel Xeon).", "r²SCAN relaxation in our DFT code, 2 runs (99 to 126 atoms): 88 to 846 s each on 16 vCPUs (AMD EPYC, Intel Xeon).", "r²SCAN single point in our DFT code (126 atoms): 623 s on 16 vCPUs (AMD EPYC).", "r²SCAN single point in our DFT code (99 atoms): 441 s on 16 vCPUs (Intel Xeon)."]}